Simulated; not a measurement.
{"series": "Selective deposition: Si(nPr)Cl₃ [trichloro(propyl)silane] on each surface", "what_changes": "the surface", "about": "These values are gathered from the members' own records, and the series may have further members that aren't given here. A pair of members is compared in the methods that have both. The methods disagree on it if two put it in opposite orders, each by more than any stated margin, and it's otherwise too close to tell if one is within that margin. Signs are counted likewise. A percentage is null where the mean size is within the margin. Agreement between methods doesn't show that they're right.", "quantities": [{"quantity": "the whole molecule's adsorption energy, in eV", "methods_and_checks": ["Plane-wave PAW DFT on slabs in the DFT code. Learned potentials proposed the structures, r²SCAN+rVV10 converged them, and any other method is a single point on those. Energies have no zero-point terms. The fastest of the searched reactions is taken for each member, by transition-state theory at 250 °C and 10 Pa, so its sort can change along the series. No rate can exceed the gas's collisions with a site. A star marks what is bound to the surface, and an amorphous face is one small patch, whose sites may not be typical. A product can fall back until its by-product leaves, or until a further step uses it up, which is assumed to take a second. An H atom that splits off an arriving molecule on a metal is assumed not to return. This method's transition states missed our check against measurements: r²SCAN+rVV10 put 18 of 19, mostly of small molecules on silicon and metals, lower against the gas than experiments do, and was off by 0.38 eV on average (76% of their mean size, or 3.7 decades in a rate at 250 °C), and rev-vdW-DF2 by 0.30 eV (59%). A second check judged r²SCAN+rVV10's mean errors by pass marks that we fixed beforehand. Its measurements are mostly of small molecules, and its desorptions mostly of weakly bound ones, near 200 K. The 55 free-energy barriers to desorption from metals were 22% off, mostly too high, which passes, but is no better than guessing one value for all (rev-vdW-DF2 was 30% off, mostly too low, and misses). Without Au and Ag r²SCAN+rVV10's error is 32%, which would miss. The 31 on bare oxides and graphite were 18% off, which passes (rev-vdW-DF2 was 29% off, and misses). The 20 prefactors of desorption were 1.5 decades off, mostly too high, which only just passes, but is no better than guessing one value for all. The 16 free-energy barriers to a first reaction on metals were 26% off, mostly too low, which misses (rev-vdW-DF2 was 26% off, mostly too low, and misses). The 14 free-energy barriers to a layer's decomposition on metals were 51% off, mostly too high, which misses, and is no better than guessing one value for all (rev-vdW-DF2 was 50% off, and misses). The worst was four times too high, in a perfect layer that left its fragments no free site, and 3 more layers gave no value. The 10 chances that a precursor reacts at a collision were 4.2 decades off, too high in 8, which misses, and is no better than guessing one value for all (rev-vdW-DF2 was 4.0 decades off, too high in 8, and misses). About half of those references are our estimates from the dose that saturates a face, whereas the calculation is for its best site. The 12 chances that H₂ or CH₄ reacts at a collision with a metal were 1.6 decades off, too high in 12, which passes (rev-vdW-DF2 was 1.0 decades off, too high in 10, and passes). The 43 full layers' densities were 27% off, which misses. On metals the outcome was right for 42 of 43 molecules that react on heating, and 18 of 27 that leave whole, which misses. Another 5 of its slowest cases hadn't ended. No rate was checked for a precursor of Mo, Ru or Hf, on a native oxide, or for any precursor on a layer. These are calculated steps on ideal slabs, and no forecast of whether or where a film grows, even where the methods agree. A rule that we built on such steps called 22 of 50 published cases of selective deposition rightly (44%), where always saying “no selectivity” gets 25."], "members": [{"member": "amorphous Al₂O₃ with 7.2 OH per nm²", "note": "One of the face's protons moved to, or well towards, another atom under the bound molecule. The binding includes that, and no barrier to it was searched for.", "r²SCAN+rVV10": -0.95, "rev-vdW-DF2": -0.7, "optB88-vdW": -0.93, "HSE06-D3(BJ)": -1.08, "ωB97M-V": -1.09}, {"member": "amorphous SiO₂ with 4.1 OH per nm²", "r²SCAN+rVV10": -0.82, "rev-vdW-DF2": -0.78, "optB88-vdW": -1.09, "HSE06-D3(BJ)": -0.99, "ωB97M-V": -0.88}, {"member": "amorphous Si₃N₄ with 4.3 NH₂ and 4.3 NH per nm²", "r²SCAN+rVV10": -0.68, "rev-vdW-DF2": -0.61, "optB88-vdW": -0.82, "HSE06-D3(BJ)": -0.84, "ωB97M-V": -0.75}, {"member": "bare Cu(111)", "r²SCAN+rVV10": -0.75, "rev-vdW-DF2": -0.57, "optB88-vdW": -0.75}, {"member": "bare Mo(110)", "r²SCAN+rVV10": -1.02, "rev-vdW-DF2": -0.88, "optB88-vdW": -0.97}, {"member": "bare Ru(0001)", "r²SCAN+rVV10": -1.11, "rev-vdW-DF2": -0.83, "optB88-vdW": -0.91}, {"member": "bare TiN(100)", "r²SCAN+rVV10": -1.91, "rev-vdW-DF2": -1.63, "optB88-vdW": -1.82}, {"member": "bare W(110)", "r²SCAN+rVV10": -1.0, "rev-vdW-DF2": -0.82, "optB88-vdW": -0.89}, {"member": "methylated amorphous SiO₂ (a model of SiOCH), with 2.8 Si–CH₃ and 1.4 OH per nm²", "r²SCAN+rVV10": -0.64, "rev-vdW-DF2": -0.63, "optB88-vdW": -0.89, "HSE06-D3(BJ)": -0.81, "ωB97M-V": -0.71}]}, {"quantity": "the energy of the fastest reaction's top, from the reactants, in eV", "methods_and_checks": ["Plane-wave PAW DFT on slabs in the DFT code. Learned potentials proposed the structures, r²SCAN+rVV10 converged them, and any other method is a single point on those. Energies have no zero-point terms. The fastest of the searched reactions is taken for each member, by transition-state theory at 250 °C and 10 Pa, so its sort can change along the series. No rate can exceed the gas's collisions with a site. A star marks what is bound to the surface, and an amorphous face is one small patch, whose sites may not be typical. A product can fall back until its by-product leaves, or until a further step uses it up, which is assumed to take a second. An H atom that splits off an arriving molecule on a metal is assumed not to return. This method's transition states missed our check against measurements: r²SCAN+rVV10 put 18 of 19, mostly of small molecules on silicon and metals, lower against the gas than experiments do, and was off by 0.38 eV on average (76% of their mean size, or 3.7 decades in a rate at 250 °C), and rev-vdW-DF2 by 0.30 eV (59%). A second check judged r²SCAN+rVV10's mean errors by pass marks that we fixed beforehand. Its measurements are mostly of small molecules, and its desorptions mostly of weakly bound ones, near 200 K. The 55 free-energy barriers to desorption from metals were 22% off, mostly too high, which passes, but is no better than guessing one value for all (rev-vdW-DF2 was 30% off, mostly too low, and misses). Without Au and Ag r²SCAN+rVV10's error is 32%, which would miss. The 31 on bare oxides and graphite were 18% off, which passes (rev-vdW-DF2 was 29% off, and misses). The 20 prefactors of desorption were 1.5 decades off, mostly too high, which only just passes, but is no better than guessing one value for all. The 16 free-energy barriers to a first reaction on metals were 26% off, mostly too low, which misses (rev-vdW-DF2 was 26% off, mostly too low, and misses). The 14 free-energy barriers to a layer's decomposition on metals were 51% off, mostly too high, which misses, and is no better than guessing one value for all (rev-vdW-DF2 was 50% off, and misses). The worst was four times too high, in a perfect layer that left its fragments no free site, and 3 more layers gave no value. The 10 chances that a precursor reacts at a collision were 4.2 decades off, too high in 8, which misses, and is no better than guessing one value for all (rev-vdW-DF2 was 4.0 decades off, too high in 8, and misses). About half of those references are our estimates from the dose that saturates a face, whereas the calculation is for its best site. The 12 chances that H₂ or CH₄ reacts at a collision with a metal were 1.6 decades off, too high in 12, which passes (rev-vdW-DF2 was 1.0 decades off, too high in 10, and passes). The 43 full layers' densities were 27% off, which misses. On metals the outcome was right for 42 of 43 molecules that react on heating, and 18 of 27 that leave whole, which misses. Another 5 of its slowest cases hadn't ended. No rate was checked for a precursor of Mo, Ru or Hf, on a native oxide, or for any precursor on a layer. These are calculated steps on ideal slabs, and no forecast of whether or where a film grows, even where the methods agree. A rule that we built on such steps called 22 of 50 published cases of selective deposition rightly (44%), where always saying “no selectivity” gets 25."], "members": [{"member": "amorphous Al₂O₃ with 7.2 OH per nm²", "note": "O–H* + Si(nPr)Cl₃ → O–Si(nPr)Cl₂* + HCl. Its path starts from a form in which the molecule has made a five-fold adduct. The one way there that DFT traced has a saddle above the rest of its path, at about -0.55 eV in r²SCAN+rVV10. The bound molecule lies behind that too, so it counts in the rate from the gas, but not in the barrier from there. Another way might be lower. One of the face's protons moved to, or well towards, another atom under the bound molecule. The binding includes that, and no barrier to it was searched for.", "r²SCAN+rVV10": -0.78, "rev-vdW-DF2": -0.57, "optB88-vdW": -0.78, "HSE06-D3(BJ)": -0.9, "ωB97M-V": -0.82}, {"member": "amorphous SiO₂ with 4.1 OH per nm²", "note": "O–H* + Si(nPr)Cl₃ → O–Si(nPr)Cl₂* + HCl.", "r²SCAN+rVV10": 0.46, "rev-vdW-DF2": 0.51, "optB88-vdW": 0.36, "HSE06-D3(BJ)": 0.39, "ωB97M-V": 0.45}, {"member": "amorphous Si₃N₄ with 4.3 NH₂ and 4.3 NH per nm²", "note": "N–H* + Si(nPr)Cl₃ → N–Si(nPr)Cl₂* + HCl.", "r²SCAN+rVV10": -0.15, "rev-vdW-DF2": -0.11, "optB88-vdW": -0.28, "HSE06-D3(BJ)": -0.35, "ωB97M-V": -0.25}, {"member": "bare Cu(111)", "note": "Si(nPr)Cl₃ → Si(nPr)Cl₂* + Cl*.", "r²SCAN+rVV10": 0.11, "rev-vdW-DF2": 0.33, "optB88-vdW": 0.23}, {"member": "bare Mo(110)", "note": "Si(nPr)Cl₃ → SiC₃H₇* + Cl* + Cl* + Cl*, in which further bonds part too. A path with no barrier was found. Bonds other than its own changed too, and the energies include that."}, {"member": "bare Ru(0001)", "note": "Si(nPr)Cl₃ → SiC₃H₇Cl* + Cl* + Cl*, in which further bonds part too. Bonds other than its own changed too, and the energies include that.", "r²SCAN+rVV10": -0.73, "rev-vdW-DF2": -0.45, "optB88-vdW": -0.46}, {"member": "bare TiN(100)", "note": "Si(nPr)Cl₃ → Si(nPr)Cl₂* + Cl*.", "r²SCAN+rVV10": -1.75, "rev-vdW-DF2": -1.45, "optB88-vdW": -1.67}, {"member": "bare W(110)", "note": "Si(nPr)Cl₃ → SiC₃H₇* + Cl* + Cl* + Cl*. Its top is the highest structure on the lowest way through all that DFT's search calculated, and may be no true saddle. ", "r²SCAN+rVV10": -0.79, "rev-vdW-DF2": -0.57, "optB88-vdW": -0.54}, {"member": "methylated amorphous SiO₂ (a model of SiOCH), with 2.8 Si–CH₃ and 1.4 OH per nm²", "note": "O–H* + Si(nPr)Cl₃ → O–Si(nPr)Cl₂* + HCl.", "r²SCAN+rVV10": 0.43, "rev-vdW-DF2": 0.45, "optB88-vdW": 0.27, "HSE06-D3(BJ)": 0.33, "ωB97M-V": 0.39}]}, {"quantity": "the fastest reaction's barrier from the bound molecule, in eV"}, {"quantity": "the fastest reaction's effective free-energy barrier G at 250 °C and 10 Pa, in eV, such that its rate for a site is (kT/h) exp(−G/kT)", "methods_and_checks": ["Plane-wave PAW DFT on slabs in the DFT code. Learned potentials proposed the structures, r²SCAN+rVV10 converged them, and any other method is a single point on those. Energies have no zero-point terms. The fastest of the searched reactions is taken for each member, by transition-state theory at 250 °C and 10 Pa, so its sort can change along the series. No rate can exceed the gas's collisions with a site. A star marks what is bound to the surface, and an amorphous face is one small patch, whose sites may not be typical. A product can fall back until its by-product leaves, or until a further step uses it up, which is assumed to take a second. An H atom that splits off an arriving molecule on a metal is assumed not to return. This method's transition states missed our check against measurements: r²SCAN+rVV10 put 18 of 19, mostly of small molecules on silicon and metals, lower against the gas than experiments do, and was off by 0.38 eV on average (76% of their mean size, or 3.7 decades in a rate at 250 °C), and rev-vdW-DF2 by 0.30 eV (59%). A second check judged r²SCAN+rVV10's mean errors by pass marks that we fixed beforehand. Its measurements are mostly of small molecules, and its desorptions mostly of weakly bound ones, near 200 K. The 55 free-energy barriers to desorption from metals were 22% off, mostly too high, which passes, but is no better than guessing one value for all (rev-vdW-DF2 was 30% off, mostly too low, and misses). Without Au and Ag r²SCAN+rVV10's error is 32%, which would miss. The 31 on bare oxides and graphite were 18% off, which passes (rev-vdW-DF2 was 29% off, and misses). The 20 prefactors of desorption were 1.5 decades off, mostly too high, which only just passes, but is no better than guessing one value for all. The 16 free-energy barriers to a first reaction on metals were 26% off, mostly too low, which misses (rev-vdW-DF2 was 26% off, mostly too low, and misses). The 14 free-energy barriers to a layer's decomposition on metals were 51% off, mostly too high, which misses, and is no better than guessing one value for all (rev-vdW-DF2 was 50% off, and misses). The worst was four times too high, in a perfect layer that left its fragments no free site, and 3 more layers gave no value. The 10 chances that a precursor reacts at a collision were 4.2 decades off, too high in 8, which misses, and is no better than guessing one value for all (rev-vdW-DF2 was 4.0 decades off, too high in 8, and misses). About half of those references are our estimates from the dose that saturates a face, whereas the calculation is for its best site. The 12 chances that H₂ or CH₄ reacts at a collision with a metal were 1.6 decades off, too high in 12, which passes (rev-vdW-DF2 was 1.0 decades off, too high in 10, and passes). The 43 full layers' densities were 27% off, which misses. On metals the outcome was right for 42 of 43 molecules that react on heating, and 18 of 27 that leave whole, which misses. Another 5 of its slowest cases hadn't ended. No rate was checked for a precursor of Mo, Ru or Hf, on a native oxide, or for any precursor on a layer. These are calculated steps on ideal slabs, and no forecast of whether or where a film grows, even where the methods agree. A rule that we built on such steps called 22 of 50 published cases of selective deposition rightly (44%), where always saying “no selectivity” gets 25."], "members": [{"member": "amorphous Al₂O₃ with 7.2 OH per nm²", "note": "O–H* + Si(nPr)Cl₃ → O–Si(nPr)Cl₂* + HCl. Its path starts from a form in which the molecule has made a five-fold adduct. The one way there that DFT traced has a saddle above the rest of its path, at about -0.55 eV in r²SCAN+rVV10. The bound molecule lies behind that too, so it counts in the rate from the gas, but not in the barrier from there. Another way might be lower. In r²SCAN+rVV10 that rate is 10^2.4 s⁻¹. One of the face's protons moved to, or well towards, another atom under the bound molecule. The binding includes that, and no barrier to it was searched for.", "r²SCAN+rVV10": 1.11, "rev-vdW-DF2": 1.22, "optB88-vdW": 1.0, "HSE06-D3(BJ)": 1.0, "ωB97M-V": 1.02}, {"member": "amorphous SiO₂ with 4.1 OH per nm²", "note": "O–H* + Si(nPr)Cl₃ → O–Si(nPr)Cl₂* + HCl. In r²SCAN+rVV10 that rate is 10^-7.5 s⁻¹.", "r²SCAN+rVV10": 2.13, "rev-vdW-DF2": 2.18, "optB88-vdW": 2.03, "HSE06-D3(BJ)": 2.06, "ωB97M-V": 2.12}, {"member": "amorphous Si₃N₄ with 4.3 NH₂ and 4.3 NH per nm²", "note": "N–H* + Si(nPr)Cl₃ → N–Si(nPr)Cl₂* + HCl. In r²SCAN+rVV10 that rate is 10^-2.5 s⁻¹.", "r²SCAN+rVV10": 1.62, "rev-vdW-DF2": 1.66, "optB88-vdW": 1.49, "HSE06-D3(BJ)": 1.41, "ωB97M-V": 1.51}, {"member": "bare Cu(111)", "note": "Si(nPr)Cl₃ → Si(nPr)Cl₂* + Cl*. In r²SCAN+rVV10 that rate is 10^-2.2 s⁻¹.", "r²SCAN+rVV10": 1.58, "rev-vdW-DF2": 1.8, "optB88-vdW": 1.7}, {"member": "bare Mo(110)", "note": "Si(nPr)Cl₃ → SiC₃H₇* + Cl* + Cl* + Cl*, in which further bonds part too. A path with no barrier was found. Bonds other than its own changed too, and the energies include that. In r²SCAN+rVV10 that rate is 10^4.2 s⁻¹.", "r²SCAN+rVV10": 0.91, "rev-vdW-DF2": 0.91, "optB88-vdW": 0.91}, {"member": "bare Ru(0001)", "note": "Si(nPr)Cl₃ → SiC₃H₇Cl* + Cl* + Cl*, in which further bonds part too. Bonds other than its own changed too, and the energies include that. In r²SCAN+rVV10 that rate is 10^4.2 s⁻¹.", "r²SCAN+rVV10": 0.92, "rev-vdW-DF2": 1.05, "optB88-vdW": 1.05}, {"member": "bare TiN(100)", "note": "Si(nPr)Cl₃ → Si(nPr)Cl₂* + Cl*. No value is given, since a reaction is crossed far faster than any lasts, so that the rate would rest on what happens next."}, {"member": "bare W(110)", "note": "Si(nPr)Cl₃ → SiC₃H₇* + Cl* + Cl* + Cl*. Its top is the highest structure on the lowest way through all that DFT's search calculated, and may be no true saddle. In r²SCAN+rVV10 that rate is 10^4.2 s⁻¹.", "r²SCAN+rVV10": 0.91, "rev-vdW-DF2": 0.96, "optB88-vdW": 0.99}, {"member": "methylated amorphous SiO₂ (a model of SiOCH), with 2.8 Si–CH₃ and 1.4 OH per nm²", "note": "O–H* + Si(nPr)Cl₃ → O–Si(nPr)Cl₂* + HCl. In r²SCAN+rVV10 that rate is 10^-7.2 s⁻¹.", "r²SCAN+rVV10": 2.1, "rev-vdW-DF2": 2.13, "optB88-vdW": 1.94, "HSE06-D3(BJ)": 2.01, "ωB97M-V": 2.06}]}]}